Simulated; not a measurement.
{"formula": "Ti5NbC5", "space_group": "C2/m", "property": "plasma frequency and Fermi velocity", "method": {"name": "r²SCAN", "program": "The DFT code and BoltzTraP2 26.3.1", "known_error": "In our tests on 28 metals, its plasma frequencies missed the measured ones by 13% in the median and were mostly too high, most of all in the magnets Fe and FeSn, at 1.7 and 2.6 times the measured."}, "notes": ["BoltzTraP2 interpolated the bands from 3818 irreducible k-points. The sums over the Fermi surface are at 300 K, without spin–orbit coupling. The plasma frequency is Drude's, unscreened. All electrons are taken to have one mean free path λ, which isn't calculated. Correlations that make electrons heavier are left out."], "values": {"plasma_frequency_eV": 3.26, "rms_fermi_velocity_1e5_m_per_s": 3.69, "resistivity_times_mean_free_path_1e-16_ohm_m2": 18.4, "lowest_plasma_frequency_eV": 3.11, "highest_plasma_frequency_eV": 3.48, "resistivity_times_mean_free_path_along_best_axis_1e-16_ohm_m2": 16.4, "resistivity_times_mean_free_path_along_worst_axis_1e-16_ohm_m2": 19.7}, "structure": {"cell": {"a": 9.738, "b": 4.353, "c": 6.166, "beta": 108.46}, "sites": [["Ti", "2a", 0, 0, 0], ["Ti", "4i", 0.3221, 0, 0.1695], ["Ti", "4i", 0.3288, 0, 0.6532], ["Nb", "2c", 0, 0, 0.5], ["C", "2d", 0, 0.5, 0.5], ["C", "4i", 0.1683, 0, 0.3298], ["C", "4i", 0.1684, 0, 0.8395]], "relaxed_in": "r²SCAN", "starting_structure": "a calculated one from the Alexandria database"}, "ground_state": {"method": "r²SCAN", "program": "dft", "energy_above_hull_meV_per_atom": 32, "magnetic_order": "none"}, "notes_on_the_results": {"notes": ["The plasma frequency is 3.48 eV at 3° from a, 3.17 along b and 3.11 at 3° from the normal to the ab plane, with a root mean square of 3.26. On their own k-mesh, these sums have 0.34 states per eV and atom at the Fermi level.", "The resistivity times λ is 16.4 × 10⁻¹⁶ Ω m² at 5° from a, 19.3 at 5° from the normal to the ab plane and 19.7 along b, with a harmonic mean of 18.4."]}, "run_times": {"this_property": ["r²SCAN single point with band energies, 9 runs (11 atoms, 405 k-points): from 10 s (bands at 320 k-points) to 27 s (bands at 1,272 k-points) on 16 vCPUs (AMD EPYC), summing to 2.4 min.", "BoltzTraP2, band interpolation and Boltzmann transport, 3 runs (11 atoms, 5 bands): from 5 s (164 irreducible k-points) to 9 s (1,171 irreducible k-points) on 4 vCPUs, summing to 20 s.", "BoltzTraP2, band interpolation and Boltzmann transport (11 atoms, 5 bands, 3,818 irreducible k-points): 38 s on 32 vCPUs (AMD EPYC).", "Together these used 60 vCPU-minutes."]}}